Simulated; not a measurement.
{"formula": "MnCl2·2H2O", "space_group": "C2/m", "property": "shifts of the vibrations at Γ with pressure", "method": {"name": "harmonic modes at Γ, from force constants by displacements in r²SCAN+U+rVV10, in cells with 2% less and more volume, with the shape and atoms relaxed, in the same magnetic order", "program": "The DFT code, with our own scripts for the modes and their slopes", "known_error": "We haven't tested a magnet's slopes against measurement, but in 14 insulators without moments, half of 62 measured slopes, all under 10 cm⁻¹ per GPa, were met within 0.4."}, "notes": ["A Grüneisen parameter is −d ln ν/d ln V, and a slope is that times the frequency over the bulk modulus, both at zero pressure and 0 K.", "A line whose frequency is imaginary or zero is given no shift.", "In our tests, two codes' Grüneisen parameters differed by up to 0.15 for lines above 170 cm⁻¹, and mostly by up to 0.4 for those from 90 to 150, and none under 90 was compared. For a line near 90 cm⁻¹ that pressure softens fast, they were −5.9 and −4.4.", "Polar modes are taken at their transverse frequencies.", "The cell's angles change too, so the axes' changes needn't add up to the volume's.", "A negative frequency is an imaginary one.", "The remaining notes are on the crystal's structure and ground state.", "In our tests on oxides of divalent Mn or Ni, the gap in r²SCAN with a U was mostly too narrow, by up to 1.8 eV.", "r²SCAN+U+rVV10 can choose the wrong magnetic order, or give one to a crystal that really has none."], "caution": "Some of these results are doubtful; see the notes after them.", "structure": {"cell": {"a": 7.232, "b": 8.659, "c": 3.666, "beta": 97.5}, "sites": [["Mn", "2a", 0, 0, 0], ["O", "4g", 0, 0.2457, 0], ["H", "8j", 0.0825, 0.3126, 0.1608], ["Cl", "4i", 0.2478, 0, 0.5517]], "relaxed_in": "r²SCAN+U+rVV10 (U = 1.7 eV on Mn)", "starting_structure": "a measured one from the Crystallography Open Database"}, "values": {"highest_mode_slope_cm-1_per_GPa": -12.8, "highest_mode_gruneisen_parameter": -0.08, "least_gruneisen_parameter_of_modes_from_50_cm-1": -0.18, "modes": [{"frequency_cm-1": -19, "symmetry": "Bg", "allowed_in": "Raman", "gruneisen_parameter": null, "slope_cm-1_per_GPa": null, "kinetic_energy_and_motion": "O 49%, Cl 49%"}, {"frequency_cm-1": 109, "symmetry": "Bu", "allowed_in": "infrared", "gruneisen_parameter": 0.8, "slope_cm-1_per_GPa": 3.5, "kinetic_energy_and_motion": "O 66%, Mn 33%; shifts H₂O groups"}, {"frequency_cm-1": 129, "symmetry": "Bg", "allowed_in": "Raman", "gruneisen_parameter": 1.2, "slope_cm-1_per_GPa": 6.3, "kinetic_energy_and_motion": "O 77%, Cl 18%; shifts H₂O groups"}, {"frequency_cm-1": 141, "symmetry": "Ag", "allowed_in": "Raman", "gruneisen_parameter": 1.6, "slope_cm-1_per_GPa": 9.3, "kinetic_energy_and_motion": "Cl 100%"}, {"frequency_cm-1": 157, "symmetry": "Au", "allowed_in": "infrared", "gruneisen_parameter": 0.6, "slope_cm-1_per_GPa": 4.2, "kinetic_energy_and_motion": "Cl 54%, Mn 39%"}, {"frequency_cm-1": 164, "symmetry": "Bu", "allowed_in": "infrared", "gruneisen_parameter": 0.5, "slope_cm-1_per_GPa": 3.3, "kinetic_energy_and_motion": "O 42%, Mn 34%, Cl 16%"}, {"frequency_cm-1": 187, "symmetry": "Bu", "allowed_in": "infrared", "gruneisen_parameter": 0.96, "slope_cm-1_per_GPa": 7.6, "kinetic_energy_and_motion": "Cl 40%, Mn 40%"}, {"frequency_cm-1": 191, "symmetry": "Bg", "allowed_in": "Raman", "gruneisen_parameter": 1.09, "slope_cm-1_per_GPa": 8.8, "kinetic_energy_and_motion": "O 55%, Cl 33%; shifts H₂O groups"}, {"frequency_cm-1": 198, "symmetry": "Ag", "allowed_in": "Raman", "gruneisen_parameter": 1.02, "slope_cm-1_per_GPa": 8.6, "kinetic_energy_and_motion": "Cl 91%"}, {"frequency_cm-1": 225, "symmetry": "Bu", "allowed_in": "infrared", "gruneisen_parameter": 1.07, "slope_cm-1_per_GPa": 10.2, "kinetic_energy_and_motion": "Cl 55%, O 22%, Mn 20%"}, {"frequency_cm-1": 345, "symmetry": "Bu", "allowed_in": "infrared", "gruneisen_parameter": -0.05, "slope_cm-1_per_GPa": -0.8, "kinetic_energy_and_motion": "H 94%; turns H₂O groups"}, {"frequency_cm-1": 365, "symmetry": "Ag", "allowed_in": "Raman", "gruneisen_parameter": 0.91, "slope_cm-1_per_GPa": 14.2, "kinetic_energy_and_motion": "O 81%; shifts H₂O groups"}, {"frequency_cm-1": 375, "symmetry": "Bg", "allowed_in": "Raman", "gruneisen_parameter": -0.18, "slope_cm-1_per_GPa": -2.8, "kinetic_energy_and_motion": "H 96%; turns H₂O groups"}, {"frequency_cm-1": 386, "symmetry": "Au", "allowed_in": "infrared", "gruneisen_parameter": 0.77, "slope_cm-1_per_GPa": 12.7, "kinetic_energy_and_motion": "O 55%, Mn 22%, H 21%; shifts H₂O groups"}, {"frequency_cm-1": 488, "symmetry": "Au", "allowed_in": "infrared", "gruneisen_parameter": 0.67, "slope_cm-1_per_GPa": 13.9, "kinetic_energy_and_motion": "H 87%; turns H₂O groups"}, {"frequency_cm-1": 536, "symmetry": "Ag", "allowed_in": "Raman", "gruneisen_parameter": 0.69, "slope_cm-1_per_GPa": 15.7, "kinetic_energy_and_motion": "H 100%; turns H₂O groups"}, {"frequency_cm-1": 581, "symmetry": "Bg", "allowed_in": "Raman", "gruneisen_parameter": 0.09, "slope_cm-1_per_GPa": 2.2, "kinetic_energy_and_motion": "H 91%; turns H₂O groups"}, {"frequency_cm-1": 582, "symmetry": "Bu", "allowed_in": "infrared", "gruneisen_parameter": 0.18, "slope_cm-1_per_GPa": 4.4, "kinetic_energy_and_motion": "H 88%; turns H₂O groups"}, {"frequency_cm-1": 1609, "symmetry": "Au", "allowed_in": "infrared", "gruneisen_parameter": -0.06, "slope_cm-1_per_GPa": -3.8, "kinetic_energy_and_motion": "H 92%; bends H₂O groups"}, {"frequency_cm-1": 1640, "symmetry": "Ag", "allowed_in": "Raman", "gruneisen_parameter": -0.03, "slope_cm-1_per_GPa": -2.2, "kinetic_energy_and_motion": "H 93%; bends H₂O groups"}, {"frequency_cm-1": 3529, "symmetry": "Au", "allowed_in": "infrared", "gruneisen_parameter": -0.08, "slope_cm-1_per_GPa": -11.9, "kinetic_energy_and_motion": "H 96%; stretches O–H symmetrically"}, {"frequency_cm-1": 3534, "symmetry": "Ag", "allowed_in": "Raman", "gruneisen_parameter": -0.08, "slope_cm-1_per_GPa": -11.3, "kinetic_energy_and_motion": "H 96%; stretches O–H symmetrically"}, {"frequency_cm-1": 3577, "symmetry": "Bg", "allowed_in": "Raman", "gruneisen_parameter": -0.1, "slope_cm-1_per_GPa": -14.7, "kinetic_energy_and_motion": "H 92%; stretches O–H antisymmetrically"}, {"frequency_cm-1": 3600, "symmetry": "Bu", "allowed_in": "infrared", "gruneisen_parameter": -0.08, "slope_cm-1_per_GPa": -12.8, "kinetic_energy_and_motion": "H 92%; stretches O–H antisymmetrically"}], "bulk_modulus_GPa": 24, "percent_change_of_axes_for_1_percent_of_volume": {"a": 0.51, "b": 0.3, "c": 0.27}}, "ground_state": {"method": "r²SCAN+U+rVV10", "program": "dft", "energy_above_hull_meV_per_atom": 0, "magnetic_order": "antiferromagnetic"}, "notes_on_the_results": {"notes": ["The lowest frequency is too near zero to tell whether the crystal would distort, since for such a vibration a real one under 33 cm⁻¹ can't be told from an imaginary one.", "Its harmonic spectrum, by frozen waves, leaves it unsettled whether any mode is imaginary. The lowest came out at 19i cm⁻¹ at Γ."]}, "run_times": {"this_property": ["r²SCAN+U+rVV10 relaxation in a fixed cell, 9 runs (18 atoms, 192 k-points, spin-polarised): from 12 s (1 step) to 30 s (5 steps) on 16 vCPUs, summing to 3.0 min.", "r²SCAN+U+rVV10 finite-difference Γ-point phonons with their ground state, 3 runs (18 atoms, 45 k-points, spin-polarised): 2.0 to 3.8 min each on 16 vCPUs (Intel Xeon), summing to 7.8 min.", "Together these used 2.9 vCPU-hours."]}}